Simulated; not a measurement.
{"formula": "SrRhZn3", "space_group": "C2/m", "property": "Bader charges", "method": {"name": "r²SCAN, with Bader's analysis of the density", "program": "our DFT code", "known_error": "In our tests on over 100 crystals, our DFT code's and VASP's mean charges of an element differed by 0.01 e in the median, and by about 0.3 e at most, in perchlorates, where our DFT code's match a calculation with all the electrons."}, "notes": ["Sites are numbered by element in the order of the structure's list, and are given only where an element's atoms differ by 0.05 e or more.", "A Bader charge is not an oxidation state: in a salt it's usually smaller, and in an alloy it also counts how the atoms share the space.", "Our own script averages the atoms' charges, and gives any maximum of the density on a bond between two like atoms of a non-metal or metalloid to those atoms.", "Electrons between the atoms, as in an electride, count as an atom's unless the density has a maximum there."], "structure": {"cell": {"a": 10.996, "b": 4.334, "c": 9.187, "beta": 110.47}, "sites": [["Sr", "4i", 0.3512, 0, 0.2229], ["Rh", "4i", 0.0995, 0, 0.3004], ["Zn", "2a", 0, 0, 0], ["Zn", "2c", 0, 0, 0.5], ["Zn", "4i", 0.2968, 0, 0.5664], ["Zn", "4i", 0.403, 0, 0.8616]], "relaxed_in": "r²SCAN", "starting_structure": "a calculated one from the Open Quantum Materials Database"}, "values": {"mean_charges_e": {"Sr": 1.38, "Rh": -1.08, "Zn": -0.1}, "charges_of_unlike_sites_e": {"Zn1": -0.16, "Zn2": -0.1, "Zn3": 0.11, "Zn4": -0.28}, "mean_basin_volumes_Å3": {"Sr": 20.7, "Rh": 23.3, "Zn": 19.5}}, "ground_state": {"method": "r²SCAN", "program": "our DFT code", "energy_above_hull_meV_per_atom": 7, "magnetic_order": "none"}, "run_times": {"this_property": ["Our DFT code, r²SCAN single point with Bader charges (10 atoms, 480 k-points): 25 s on 16 vCPUs (AMD EPYC)."]}}